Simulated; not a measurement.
{"formula": "KYGe2Br8", "space_group": "P-1", "property": "refractive index and optical absorption", "method": {"name": "r²SCAN+rVV10 by independent particles, moved to HSE06's gap, without excitons, local fields, phonons or spin–orbit coupling", "program": "dft", "known_error": "In our tests on 54 crystals with direct gaps over 1.2 eV, it missed the refractive index measured below the gap by 3% on average, while Abbe numbers were about a quarter too high, and absorption near the edge was often only half the measured."}, "notes": ["The onsets share the error of HSE06's gap. In our tests on 31 oxides and halides of Zn, Cd, Ga, In, Ge, Sn or Sb, HSE06's gap was nearly always narrower than the measured one, by 0.55 eV on average.", "Coordinates of k are in the reciprocal axes of the conventional cell.", "The remaining notes are on the crystal's structure and ground state.", "The gap of a halide in r²SCAN+rVV10 is typically 25 to 35% too narrow, by our tests."], "structure": {"cell": {"a": 6.388, "b": 7.042, "c": 8.97, "alpha": 85.52, "beta": 88.44, "gamma": 87.97}, "sites": [["K", "1a", 0, 0, 0], ["Y", "1b", 0, 0, 0.5], ["Ge", "2i", 0.4784, 0.4677, 0.2517], ["Br", "2i", 0.2423, 0.8318, 0.2847], ["Br", "2i", 0.2404, 0.334, 0.4731], ["Br", "2i", 0.2727, 0.8594, 0.7261], ["Br", "2i", 0.2583, 0.3735, 0.0509]], "relaxed_in": "r²SCAN+rVV10", "starting_structure": "a calculated one from the Alexandria database"}, "values": {"refractive_index_at_long_wavelengths": 2.01, "electronic_permittivity": 4.04, "refractive_index_at_589_nm": 2.1, "refractive_index_at_589_nm_by_polarisation": {"at 41° from a": 2.01, "at 25° from c": 2.11, "at 44° from b": 2.17}, "birefringence_at_long_wavelengths": 0.123, "birefringence_at_589_nm": 0.164, "abbe_number": 15, "onset_of_direct_absorption_at_1_per_μm_eV": 3.8, "onset_above_band_gap_eV": 0.0, "onset_of_direct_absorption_at_10_per_μm_eV": 3.98, "direct_absorption_at_589_nm_per_μm": 0, "efficiency_of_an_ideal_solar_cell_0.5_μm_thick_by_direct_absorption_percent": 0.2}, "ground_state": {"method": "r²SCAN+rVV10", "program": "dft", "energy_above_hull_meV_per_atom": 57, "magnetic_order": "none"}, "notes_on_the_results": {"notes": ["Every transition is moved up by 0.57 eV, which makes the least direct gap 3.80 eV, as in HSE06. That is also its band gap.", "The transition across r²SCAN+rVV10's least direct gap, at the zone-boundary point k = (0.5, 0, 0.5), is allowed: its Kane energy 2|p|²/m is 2.39 eV, as a mean over polarisations.", "Some polarisation reaches 1 per μm at 3.80 eV, and at 4.15 eV all of them do, a spread of 0.35 eV. The first polarisation lies at 34° from b and the last at 41° from c, 87° apart.", "Up to 11 eV, the mean ε₂, smoothed by 0.1 eV, has peaks of 3.5 at 4.3 eV and 5.8 at 5.8 eV."]}, "run_times": {"this_property": ["HSE06 single point with band energies (12 atoms, 18 k-points, bands at 7 k-points): 15 s on 16 vCPUs (Intel Xeon).", "r²SCAN+rVV10 single point with independent-particle optics (12 atoms, 48 k-points, 12-point k-mesh for the optics, 127 bands, k·p interpolation between the k-points): 29 s on 16 vCPUs (Intel Xeon).", "r²SCAN+rVV10 single point with independent-particle optics (12 atoms, 48 k-points, 1 k-point for the optics, 34 empty bands): 24 s on 16 vCPUs (Intel Xeon).", "Together these used 18 vCPU-minutes."]}}